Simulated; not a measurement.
{"formula": "ZnInON", "space_group": "Pmc2_1", "property": "orbital make-up of the electronic states", "method": {"name": "r²SCAN, with Löwdin's projections of the states", "program": "our DFT code", "known_error": "In our tests on 61 crystals, our DFT code and VASP agreed within 0.05 eV on a centre and 1 point on a share nine times in ten, but another choice of orbitals often changes a share by 10 to 60% of itself, and typically moves a centre by 0.1 eV, or by 0.3 for an early metal's d and 0.7 for a metal's p."}, "notes": ["Our DFT code projects the states on free atoms' orbitals, made orthogonal by Löwdin's method, and our own script averages over energy, so counts and shares are approximate.", "A shell's centre is the mean energy of the middle 80% of its filled states, over all its element's atoms, and its marks are the means around their 10% and 90% points. Its count includes its share of the bonds, so a formally empty shell has one too.", "What a shell has below the lowest energy that is counted, as in the 2s bands of N, O and F, is left out, so its count can be short.", "In our tests against measurement (in arXiv:1505.05245 and arXiv:2007.11150), r²SCAN put the d states of Zn and Cd 1.6 to 3.2 eV too high.", "Energies are from the valence-band top, and states are counted down to −12 eV, or −17 for Zn 3d and In 5s. A shell may have gaps between its marks, so its centre is a mean and needn't be a level. Weight in a distant band can pull a mark far out, and the centre too.", "The shares of the highest filled and the lowest empty state are means over any states that are degenerate with them. Those within 0.3 eV can differ, since a flatter band nearby can outweigh that state.", "These states are calculated without spin–orbit coupling, which would split In 5p.", "The remaining notes are on the crystal's structure and ground state.", "The gap of an oxide of Zn, Cd, In or tetravalent Sn in r²SCAN is often half the real one."], "caution": "Some of these results are doubtful; see the notes after them.", "structure": {"cell": {"a": 3.48, "b": 5.803, "c": 5.474}, "sites": [["Zn", "2a", 0, 0.1532, 0], ["In", "2b", 0.5, 0.3176, 0.4899], ["O", "2b", 0.5, 0.3267, 0.8824], ["N", "2a", 0, 0.1616, 0.3601]], "relaxed_in": "r²SCAN", "starting_structure": "a calculated one from the Open Quantum Materials Database"}, "values": {"filled_shells": {"Zn 3d": {"electrons_per_atom": 10.0, "centre_eV": -5.07, "lower_mark_eV": -5.8, "upper_mark_eV": -3.2}, "In 5s": {"electrons_per_atom": 0.7, "centre_eV": -5.47, "lower_mark_eV": -12.8, "upper_mark_eV": -2.1}, "In 5p": {"electrons_per_atom": 0.9, "centre_eV": -3.42, "lower_mark_eV": -6.5, "upper_mark_eV": -0.9}, "O 2p": {"electrons_per_atom": 5.1, "centre_eV": -3.37, "lower_mark_eV": -5.7, "upper_mark_eV": -1.2}, "N 2p": {"electrons_per_atom": 4.5, "centre_eV": -2.03, "lower_mark_eV": -5.4, "upper_mark_eV": -0.4}}, "shares_within_0.3_eV_of_the_valence_band_top_percent": {"N 2p": 60, "O 2p": 21, "Zn 3d": 11, "In 5p": 3, "In 5s": 1, "the rest": 5}, "shares_within_0.3_eV_of_the_conduction_band_bottom_percent": {"In 5s": 23, "N 2p": 14, "O 2p": 4, "In 5p": 3, "Zn 3d": 1, "the rest": 54}, "shares_of_the_highest_filled_state_percent": {"N 2p": 57, "O 2p": 24, "Zn 3d": 11, "In 5s": 2, "In 5p": 1, "the rest": 4}, "shares_of_the_lowest_empty_state_percent": {"In 5s": 25, "N 2p": 9, "In 5p": 2, "the rest": 63}}, "ground_state": {"method": "r²SCAN", "program": "our DFT code", "energy_above_hull_meV_per_atom": 58, "magnetic_order": "none"}, "notes_on_the_results": {"notes": ["At the conduction-band bottom the band is so light that few k-points lie near it, so the shares within 0.3 eV of it may be off by 10 points.", "The rest of the states lies in shells that aren't named, such as most elements' outer s, or in no orbital, as between the atoms. At the conduction-band bottom it is so large that the named shells are a poor description. Most metals' empty p shells aren't projected on, so their neighbours' counts and shares take in part of that weight."]}, "run_times": {"this_property": ["Our DFT code, r²SCAN single point with density of states (8 atoms, 270 k-points, 1,600-point k-mesh for the density of states): 22 s on 16 vCPUs (AMD EPYC)."]}}